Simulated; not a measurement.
{"formula": "Ba2Sr6Ni", "space_group": "Fm-3m", "property": "a calculation that gave no result", "of": {"calculation": "magnetocrystalline anisotropy", "settings": {"functional": "r2SCAN", "self-consistent": false}}, "method": {"name": "magnetocrystalline anisotropy, for the crystal as relaxed in r²SCAN", "program": "dft"}, "caution": "The crystal's structure or ground state is in some doubt; see the notes after the results.", "structure": {"cell": {"a": 12.316}, "sites": [["Ba", "8c", 0.25, 0.25, 0.25], ["Sr", "24e", 0.241, 0, 0], ["Ni", "4a", 0, 0, 0]], "relaxed_in": "r²SCAN", "starting_structure": "a calculated one from the Alexandria database"}, "ground_state": {"method": "r²SCAN", "program": "dft", "energy_above_hull_meV_per_atom": 24, "magnetic_order": "ferromagnetic"}, "notes_on_the_results": {"notes": ["No orbital moments are given, since the spins' response to spin–orbit coupling could not be solved. By its cubic symmetry the crystal has no anisotropy of second order.", "The remaining notes are on the crystal's structure and ground state.", "DFT often gives a metal weak moments that the real one lacks, so this one's may not be real."]}, "run_times": {"this_calculation": ["r²SCAN single point with force-theorem magnetic anisotropy, stopped by an error (9 atoms, 5×5×5 k-mesh, spin-polarised): 42 s on 16 vCPUs (AMD EPYC)."]}}